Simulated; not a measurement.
{"formula": "In6MoO12", "space_group": "R-3", "property": "point defect", "of": {"defect": "O vacancy", "site": ["O", "18f", 0.0172, 0.1768, 0.8814]}, "method": {"name": "HSE06 supercell at one k-point, with the atoms held where r²SCAN left them after a search in PBEsol, and corrected for its size", "program": "VASP 6.6.1, with our DFT code for the band gap and the permittivities, and pydefect 0.10.1 for the correction", "known_error": "Seven anion vacancies' levels were 0.5 eV from measured ones on average."}, "notes": ["In such a compound of Mo, HSE06's gap may be too wide as well as too narrow, and the levels' depths err with it.", "The remaining notes are on the crystal's structure and ground state.", "The gap in r²SCAN is typically 20 to 30% too narrow, by our tests."], "caution": "Some of these results are doubtful; see the notes after them.", "structure": {"cell": {"a": 9.508, "c": 8.951}, "sites": [["In", "18f", 0.0336, 0.2497, 0.6445], ["Mo", "3a", 0, 0, 0], ["O", "18f", 0.0172, 0.1768, 0.8814], ["O", "18f", 0.0195, 0.2187, 0.3946]], "relaxed_in": "r²SCAN", "starting_structure": "a calculated one from the Alexandria database"}, "values": {"host_band_gap_eV": 3.67, "stable_charges": null, "transition_levels": [{"charges": "+2/+1", "above_valence_band_eV": null, "below_conduction_band_eV": null}, {"charges": "+1/0", "above_valence_band_eV": null, "below_conduction_band_eV": null}]}, "ground_state": {"method": "r²SCAN", "program": "our DFT code", "energy_above_hull_meV_per_atom": 32, "magnetic_order": "none"}, "notes_on_the_results": {"notes": ["Charges from +2 to 0 were calculated, in a supercell of 76 atoms whose images lie 9.5 Å apart. There, at one mean-value k-point, away from Γ, VASP relaxed seven defect structures with PBEsol, and then, with r²SCAN, the best at each charge that the defect held. A relaxation stops, often at its first step in the second functional, once it is predicted to gain under 4 meV more in the first or 8 meV in the second, and that gain is counted. One that runs out of steps may have up to 50 meV left. The size correction (after Kumagai and Oba) uses a static permittivity of 21 to 99 by axis. Of two sites it is on the one that is lowest at a charge of +2, by 0.40 eV in PBEsol. Its other charges were started only there, and on another site its levels may differ.", "VASP then ran HSE06 on two of the defect's structures and on the perfect cell, with the atoms held. Those are the states that were stable in r²SCAN or might become so, and the hybrid hasn't tested any other charge. The valence-band top is the perfect cell's highest level, moved by r²SCAN's step from its k-point to the true top, and the gap of 3.7 eV is HSE06's by our DFT code.", "The study in r²SCAN has these doubts. An electron traps itself beside it by 0.66 eV, and in the perfect crystal by 0.64 eV, so the defect hardly binds it, and the energy and levels at a charge of +1 aren't counted. The hybrid ran only on its structures, so a level beside a charge of +1 isn't settled here either.", "As the Fermi level rises through the gap, the defect's charge seems to go from +2 to +1, then 0. (+2/+1) isn't settled, and came out 3.19 eV above the valence-band top and 0.48 eV below the conduction-band bottom. (+1/0) isn't settled: at a charge of 0, a further electron may well be held like the one before it, but this method can't show by how much. It isn't known whether the defect can turn negative.", "Counting from the valence-band top, the study from r²SCAN's energies, in the same gap, has (+2/+1) at 3.01 eV; (+1/0) not settled. That study's energy at a charge of +1 isn't plain r²SCAN's, whose self-interaction tends to spread a carrier. The trapped electron's energy is taken from its orbital, as calculated in the same structure without that carrier. Not all of that study's levels are settled.", "At a charge of +2, its nearest Mo (at first 1.92 Å away) moves about 0.25 Å outwards, and its 2 nearest In (at first 2.21 to 2.29 Å away) move about 0.2 Å outwards. At a charge of +1, with one unpaired electron and 85% of the atoms' spin on one Mo, its nearest Mo (at first 1.92 Å away) moves about 0.3 Å outwards, and its 2 nearest In (at first 2.21 to 2.29 Å away) move about 0.2 Å outwards.", "With self-interaction taken out, the study in r²SCAN traps an electron 0.66 eV from the conduction-band bottom, at a charge of +1. Methods can differ by half an eV or more on such a carrier, even on one structure."]}, "run_times": {"this_property": ["Our DFT code, r²SCAN single point (19 atoms, 54 k-points): 9 s on 4 vCPUs (Intel Xeon 6975P-C).", "Our DFT code, HSE06 single point with band energies (19 atoms, 54 k-points, bands at 3 k-points): 57 s on 16 vCPUs (AMD EPYC).", "Our DFT code, r²SCAN single point with band energies (19 atoms, 100 k-points, bands at 4 k-points): 5 s on 16 vCPUs (Intel Xeon).", "Our DFT code, r²SCAN DFPT Γ-point phonons, permittivity and Born charges with their ground state (19 atoms, 81 k-points, further k-points of its own for the field's response): 62 s on 16 vCPUs (AMD EPYC).", "Our DFT code, r²SCAN DFPT Γ-point phonons with their ground state (19 atoms, 275 k-points): 84 s on 16 vCPUs (AMD EPYC).", "pydefect, finite-size charge corrections, 12 runs: 2 to 4 s each on 4 vCPUs, summing to 31 s.", "Its runs, timed or not, include those on the perfect crystal, and the semilocal search for the defect's structures."]}}